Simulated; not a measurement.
{"formula": "Li7Ba2CuN4", "space_group": "Imm2", "property": "effective masses", "method": {"name": "r²SCAN without spin–orbit coupling or phonons, as the bare bands' conductivity masses, averaged over each edge's carriers at 300 K", "program": "The DFT code and BoltzTraP2 26.3.1"}, "notes": ["A carrier's mass is the harmonic mean over directions.", "The distance to the next band is the least at one k-point, among the states within 0.1 eV of the edge.", "Values are capped at 50 mₑ. A heavier mass is only rough, and the interpolation's noise can make it far too light.", "Coordinates of k are in the reciprocal axes of the conventional cell."], "caution": "Some of these results are doubtful; see the notes after them.", "structure": {"cell": {"a": 3.735, "b": 3.849, "c": 28.437}, "sites": [["Li", "2a", 0, 0, 0], ["Li", "2a", 0, 0, 0.1543], ["Li", "2a", 0, 0, 0.4731], ["Li", "2a", 0, 0, 0.6781], ["Li", "2b", 0, 0.5, 0.4035], ["Li", "2b", 0, 0.5, 0.7207], ["Li", "2b", 0, 0.5, 0.93], ["Ba", "2a", 0, 0, 0.5766], ["Ba", "2b", 0, 0.5, 0.8267], ["Cu", "2b", 0, 0.5, 0.2502], ["N", "2a", 0, 0, 0.3972], ["N", "2a", 0, 0, 0.7527], ["N", "2b", 0, 0.5, 0.0038], ["N", "2b", 0, 0.5, 0.6463]], "relaxed_in": "r²SCAN", "starting_structure": "a calculated one, made by putting other elements into a structure from the Materials Project or the Crystallography Open Database and relaxing it with the learned potential PET-OMat"}, "values": {"electron_mass_mₑ": 0.58, "electron_masses_by_direction_mₑ": {"along a": 0.3, "along b": 0.67, "along c": 2.9}, "electron_density_of_states_mass_mₑ": 1.6, "effective_density_of_conduction_states_at_300_K_per_cm3": 4.9e+19, "conduction_bottom_at": "Γ", "distance_to_the_next_conduction_band_eV": 0.01, "hole_mass_mₑ": 1.6, "hole_masses_by_direction_mₑ": {"along a": 0.56, "along b": 20, "along c": "over 50"}, "hole_density_of_states_mass_mₑ": 4.6, "effective_density_of_valence_states_at_300_K_per_cm3": 2.5e+20, "valence_top_at": "zone-boundary point k = (0.5, 0, 0.5)", "distance_to_the_next_valence_band_eV": 0.05}, "ground_state": {"method": "r²SCAN", "program": "dft", "energy_above_hull_meV_per_atom": 10, "magnetic_order": "none"}, "notes_on_the_results": {"notes": ["Holes, whose edge lies at the zone-boundary point k = (0.5, 0, 0.5): 0.56 mₑ along a, 20.2 along b and 2300 along c, with a harmonic mean of 1.64. Their density-of-states mass, with all bands and valleys, is 4.59 mₑ. At the edge's own wavevector, the next band lies 0.16 eV lower. Among the states within 0.1 eV of the edge, that vertical distance falls to about 0.05 eV.", "HSE06 puts the conduction bottom near k = (0.5, 0.45, 0), so the electrons' masses may differ from these.", "The gap of these bands, 0.58 eV, is well under HSE06's with spin–orbit coupling, 1.33, so their edges may be other states than the real ones, or have other shapes.", "The remaining notes are on the crystal's structure and ground state.", "At its size, the gap in r²SCAN is typically 20 to 40% too narrow, by our tests, and can be under half the real one."], "on_the_method": {"known_error": "These bands' gap is far from HSE06's, which our tests don't cover, and a light band's mass can then be off by a factor of two or more."}}, "run_times": {"this_property": ["r²SCAN single point with band energies, 6 runs (14 atoms, 144 k-points): from 12 s (bands at 168 k-points) to 46 s (bands at 320 k-points) on 16 vCPUs, summing to 2.0 min.", "r²SCAN single point with band energies (14 atoms, 144 k-points, bands at 1 k-point): 11 s on 4 vCPUs (AMD EPYC).", "BoltzTraP2, band interpolation and Boltzmann transport (14 atoms, 4 bands, 703 irreducible k-points): 20 s on 4 vCPUs (Intel Xeon).", "Together these used 34 vCPU-minutes."]}}